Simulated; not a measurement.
{"title": "GeH₂ leaving (*Si)₂GeH₂, on Si₀.₅Ge₀.₅(100)-(2×1), with one H on each dimer atom (after 1 H₂), at site 3", "sort": "desorption of a product", "process": "chemical etching, by neutral molecules or atoms in a vacuum, with no ions, light or solvent", "equation": "(*Si)₂GeH₂ → the surface without it + GeH₂(g)", "notation": "A star marks an atom that is bound to the rest of the solid, a dot a dangling bond, and (g) one molecule or atom in the gas.", "surface": "Si₀.₅Ge₀.₅(100)-(2×1), with one H on each dimer atom. The surface had already been through (*Si)₂(*SiH)GeH + H₂(g) → (*Si)₂GeH₂ + *SiH₂. Each earlier step gave the lowest such product that a search found, whatever its barrier.", "series": [{"series": "A surface atom desorbs with its end groups (the atom's end groups: H₂; the atom's bonds to the solid: 2; the earlier steps: 1 × H₂; what leaves with it: H₂)", "what_changes": "the surface and its site", "here": "Si₀.₅Ge₀.₅(100)-(2×1), with one H on each dimer atom; site 3; (*Si)₂GeH₂"}], "method": {"slab": "The slab was cut from the bulk crystal, with 7 atomic layers and an H-capped back. The lowest 2 layers and their H are held. For this record DFT relaxed all but the 32 held atoms of the slab's 82 (Ge₂₈Si₂₈H₂₆), in a periodic cell of 11.07 by 11.07 Å at 90° (1.22 nm²) that is 25 Å high. The cell's sides and the held atoms' places were set beforehand, with our DFT code, another plane-wave PAW code.", "dft": "Plane-wave PAW DFT in VASP 6.6.1, with a cutoff of 500 eV, a 2×2 mesh of k-points shifted from Γ by 0.5 and 0.5 of a step, Gaussian smearing of 0.01 eV and a dipole correction. Each gas is one molecule in a box, at the same cutoff. The PAW datasets are VASP's Ge_GW, Ge_d, H_GW and Si, whose projectors are applied in real space on slabs. Of an element's two, the one with the d shell as valence is for its atoms in the bonds that the search named, those that leave, those bound to N, O or F before the step, and a gas's. Structures were converged on r²SCAN+rVV10's own forces, to 0.03 eV/Å unless a doubt says otherwise, by our optimiser, in which a learned potential only chooses the next point. Each energy is then a single point from a fresh start, with its total moment held at a whole number. Where a closed shell on a slab had orbitals that polarise easily, or a narrow gap, a start with opposed moments was tried too, and a triplet if that won, if the gap was narrow or, in r²SCAN+rVV10, if one atom had filled and empty levels close together. A molecule with a small gap was tried at other total moments. Other methods began from r²SCAN+rVV10's moments, and on a slab kept an open shell's total. The lowest state is given, and that search can miss a lower one. The values in HSE06-D3(BJ), rev-vdW-DF2 and RPBE are such single points on r²SCAN+rVV10's structures, and not those methods' own minima or saddles. RPBE has no dispersion term, so can put a state that dispersion binds, as it does a large adsorbed molecule, far too high. Short launches in RPBE start each run, seed its spins, and print the charges of r²SCAN+rVV10's orbitals, which they then hold still. Their energies and forces, of which VASP can warn, aren't used. HSE06's exact exchange is on VASP's coarser grid (PRECFOCK = Fast), which by an estimate puts about 1% of such cases off by 0.02 to 0.05 eV, or over 10% of a small value.", "search": "Paths were searched with the potential PET-MAD (PET-MAD-S 1.6, learned from r²SCAN without spin), with D3(BJ) added. From 2 choices of reacting atoms it relaxed 80 poses with the bonds half made, tried to climb from 2 of them to saddles, and drove the bonds from 10 other starts, and found 9 paths, repeats included. The choices were of these sorts: directly; with its two neighbours drawn together. 2 of the lowest paths were then tried in DFT. The record gives the lowest, preferring those without side reactions. A lower path, or another reaction altogether, may exist. Beside those counts, a second search from 22 new starts, with another learned potential, offered DFT no further path. The lowest product was also sought by a second search, from new starts.", "clusters": "A value “on a cluster” is the slab's in HSE06-D3(BJ), plus the named method's less HSE06-D3(BJ)'s on H20Ge5Si7, which is cut from each structure around the reacting atoms, with H on its 16 cut bonds. A gas is its own cluster. Those runs are PySCF's, all-electron and scalar-relativistic (X2C), with density fitting and no counterpoise correction. The functionals are in x2c-TZVPPall with added diffuse functions, and the VV10 and rVV10 terms are evaluated on densities that were converged without them. Whatever the cluster leaves out, such as most of a molecule's binding by dispersion, stays the hybrid's. As a test of the cut, the change from r²SCAN+rVV10 to HSE06-D3(BJ) in the reaction energy differs by 0.10 eV between cluster and slab, or 2% of that value. In six steps of deposition, ωB97M-V's values on a cluster lay a mean 0.07 eV (6%) from its values on the whole slab in our DFT code, mostly binding more, and 0.19 eV (25%) for one adsorption.", "zero_point_terms": "They are harmonic, from the vibrations of 13 atoms at and around the reacting bonds, with all the others held. DFT's are from central differences of 0.03 Å, which soften the turning of an X–H, so that a free H₂'s or HF's reads up to about 200i cm⁻¹. "}, "known_errors": ["Against seven measured activation energies of eliminations from silanes, halodisilanes and germanes in the gas, r²SCAN+rVV10 with zero-point terms was off by 0.18 eV on average (8%), and missed our mark on the changes between like reactions (0.28 eV off, or about 100% of their mean size). On those molecules ωB97M-V (7%) and CCSD(T) (5%) met our marks. Taking SiF₂, SiCl₂, GeCl₂ or GeBr₂ out of a whole dimer on a perfect (100) terrace needed about twice the energy that their measured desorption temperatures imply (2.1 eV or 93% more, for an assumed prefactor of 10¹⁴ per second), which missed our mark, so a real face probably loses them by another route. These checks, and any counts of repeated searches, are from calculations in our DFT code, another code. The quickest 26 of 28 steps that were searched afresh in both codes had the same sort of outcome, though in one a search found only a part of the path. Their r²SCAN+rVV10 barriers and other energies differed by a mean 0.018 eV (under 2%), and by at most 0.05 eV but for two reaction energies (0.13 and 0.28 eV), whose searches probably found different products. The other 2 weren't compared.", "In a random 44 steps with a whole barrier, a harder search from another seed moved that by a mean 0.04 eV (3%), and lowered no highest saddle by over 0.05 eV, but in two it found only a barrier 0.3 or 0.5 eV (5 or 48%) higher. Of eight with a partial or stray path, it lowered one by 1.05 eV (75% of those barriers' mean). Of 11 with no barrier, it gave a saddle in one. ", "Energies are electronic ones, extrapolated to no smearing, with no zero-point, thermal or entropy terms and no spin–orbit coupling. They hold for this slab and coverage, and the slab's size wasn't varied for this case.", "A surface that earlier steps prepared may not be in its lowest form. "], "doubts": ["The alloy is one random arrangement, with each layer half Ge and every dimer Si–Ge, whereas Ge gathers at a real face."], "reacting_bonds": {"mechanism_searched": "The reacting Ge atom and its H₂ are drawn away from every atom that holds them.", "site_and_mechanism": "with its two neighbours drawn together", "bonds_to_break": ["Ge50–Si42", "Ge50–Si47"], "pairs_that_the_search_drew_together": ["Si42–Si47"]}, "outcome": "No saddle was found. The atoms were dragged into the product's bonding, and fell out of it when they were let go. So as far as it was followed, the step needs only the rise to the products apart. The rest of the way to the gas wasn't calculated.", "values": [{"quantity": "rise with no saddle", "definition": "The energy of the products apart less that of the surface before the step. r²SCAN+rVV10 found no saddle on the way. The other methods didn't test for one.", "eV": {"r²SCAN+rVV10": 4.4, "HSE06-D3(BJ)": 4.53, "rev-vdW-DF2": 3.85, "RPBE": 3.25, "ωB97M-V on a cluster": 4.46}, "agreement": "The slab's 3 methods with dispersion span 0.68 eV, or 15% of r²SCAN+rVV10's value.", "zero_point_term_to_add_eV": {"r²SCAN+rVV10": -0.18}}, {"quantity": "reaction energy", "definition": "The energy of the products apart less that of the surface before the step. It's negative where the step releases energy. The surface after is the lowest of 2 relaxed forms.", "eV": {"r²SCAN+rVV10": 4.4, "HSE06-D3(BJ)": 4.53, "rev-vdW-DF2": 3.85, "RPBE": 3.25, "ωB97M-V on a cluster": 4.46}, "agreement": "The slab's 3 methods with dispersion agree on the sign, and span 0.68 eV, or 15% of r²SCAN+rVV10's value. RPBE, without dispersion, has the same sign as r²SCAN+rVV10.", "zero_point_term_to_add_eV": {"r²SCAN+rVV10": -0.18}}], "notes": ["A separate search over sites and conformers found no product of this equation alone that lies more than 0.05 eV below this path's."], "states": {"about": "All of these are r²SCAN+rVV10's, unless a key names another method. An atom's number is its place in the cell, and a bonded neighbour is any atom within about 1.3 times the sum of the covalent radii, which at a saddle can be a mere contact. Energies count from the surface before the step, with any arriving gas far away. Stiff vibrations are the harmonic ones above 1300 cm⁻¹, of the atoms around the reacting bonds alone. A slab's gap and edges are those of the whole thin slab at its k-points, surface states and underside included, so they aren't the material's own. Those points omit Γ, so they can overstate even the slab's gap, and serve only to compare states. Where a molecule has no bound empty level, its LUMO is a state of its box. The dipole is the whole cell's, and is positive where its positive end is on top. Bader's charges are left out where their basins were doubtful, and on a slab with covalent bonds between like atoms, where their signs can mislead. Hirshfeld's are on another scale, and are usually several times smaller. ", "in_order": [{"state": "the surface before the step", "is": "a minimum", "energy_eV": 0.0, "lengths_Å": {"Ge50–Si42": 2.4, "Ge50–Si47": 2.39, "Si42–Si47": 3.95}, "stiff_vibrations_per_cm": [2063, 2109, 2155, 2156], "bonded_neighbours_Å": {"Si42": "Si37 2.36, Si49 2.36, Si34 2.38, Ge50 2.40", "Si47": "Si55 2.35, Ge38 2.38, Ge50 2.39, Ge39 2.40", "Ge50": "H81 1.53, H74 1.54, Si47 2.39, Si42 2.40"}, "hirshfeld_charges_e": {"Si42": 0.01, "Si47": 0.01, "Ge50": 0.1}, "gap_eV": {"r²SCAN+rVV10": 1.73, "HSE06-D3(BJ)": 2.12}, "band_edges_from_the_vacuum_eV": {"r²SCAN+rVV10": {"highest_filled": -5.06, "lowest_empty": -3.34}, "HSE06-D3(BJ)": {"highest_filled": -5.26, "lowest_empty": -3.15}}, "dipole_e_Å": 0.01}, {"state": "the path's start", "is": "a minimum", "energy_eV": 0.0, "lengths_Å": {"Ge50–Si42": 2.39, "Ge50–Si47": 2.39, "Si42–Si47": 3.95}}, {"state": "the path's end", "is": "no minimum, but the point to which the atoms were dragged", "energy_eV": 3.88, "lengths_Å": {"Ge50–Si42": 4.09, "Ge50–Si47": 3.85, "Si42–Si47": 3.48}}, {"state": "the surface after the step", "is": "a minimum", "lengths_Å": {"Si42–Si47": 3.27}, "stiff_vibrations_per_cm": [2150, 2153], "bonded_neighbours_Å": {"Si42": "Si37 2.36, Si34 2.39, Si49 2.44", "Si47": "Ge38 2.38, Ge39 2.41, Si55 2.45"}, "hirshfeld_charges_e": {"Si42": 0.01, "Si47": 0.01}, "gap_eV": {"r²SCAN+rVV10": 0.72, "HSE06-D3(BJ)": 1.04}, "band_edges_from_the_vacuum_eV": {"r²SCAN+rVV10": {"highest_filled": -5.16, "lowest_empty": -4.44}, "HSE06-D3(BJ)": {"highest_filled": -5.34, "lowest_empty": -4.31}}, "dipole_e_Å": -0.03}, {"state": "the leaving gas", "is": "a molecule of GeH₂", "stiff_vibrations_per_cm": [1904, 1917], "bonded_neighbours_Å": {"Ge50": "H81 1.59, H74 1.59"}, "hirshfeld_charges_e": {"Ge50": 0.23}, "homo_lumo_gap_eV": {"r²SCAN+rVV10": 2.45, "HSE06-D3(BJ)": 3.16}}]}, "structures": {"about": "Positions in Å of the reacting groups and the atoms that hold them, with the vacuum along +z. The minima and saddles are r²SCAN+rVV10's. The slab is periodic in its plane, so two bonded atoms may be printed a cell apart.", "the path's start": "Si34 5.51 8.30 12.62; Si37 8.32 5.58 12.43; Ge38 11.00 8.29 12.44; Ge39 8.35 11.09 12.61; Si42 6.95 6.87 13.86; Si47 9.75 9.66 13.93; Si49 6.06 5.08 15.13; Ge50 8.22 8.37 15.23; Si55 11.57 10.60 15.09; H74 7.20 9.36 15.84; H81 8.89 7.65 16.41", "the surface after the step": "Si34 5.56 8.34 12.65; Si37 8.34 5.62 12.40; Ge38 10.98 8.27 12.40; Ge39 8.31 11.05 12.64; Si42 7.20 7.08 13.85; Si47 9.52 9.39 13.90; Si49 6.20 5.24 15.10; Si55 11.40 10.45 15.05"}, "run_times": ["search for the lowest product with the learned potential PET-MAD and D3(BJ), 2 runs (82 atoms): 119 to 164 s each on 16 vCPUs (AMD EPYC).", "relaxations with the learned potential PET-MAD and D3(BJ) (82 atoms): 123 s on 8 vCPUs (AMD EPYC).", "search for the step's paths with the learned potential PET-MAD and D3(BJ) (82 atoms): 313 s on 16 vCPUs (Intel Xeon).", "starts for a second search with the learned potential PET-MAD and D3(BJ) (82 atoms): 136 s on 8 vCPUs (AMD EPYC).", "searches for saddles and their ends with a learned potential, and not DFT (82 atoms): 14 s on one shared H100.", "first guesses at the step's saddles with the learned potential PET-MAD and D3(BJ) (82 atoms): 173 s on 16 vCPUs (AMD EPYC).", "relaxations with a learned potential, and not DFT (79 atoms): 5 s on one shared H100.", "checks of the proposed structures with the learned potential PET-MAD and D3(BJ) (82 atoms): 24 s on 8 vCPUs (AMD EPYC).", "single points of a molecule or a capped cluster in HSE06-D3(BJ), ωB97M-V, r²SCAN+rVV10, in a triple-zeta basis, in PySCF, 2 runs (29 to 32 atoms): 528 to 546 s each on 16 vCPUs (AMD EPYC, Intel Xeon).", "single points of a molecule or a capped cluster in HSE06-D3(BJ), ωB97M-V, r²SCAN+rVV10, in a triple-zeta basis, in PySCF (3 atoms): 12 s on 8 vCPUs (Intel Xeon)."]}